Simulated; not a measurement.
{"formula": "Rb3SrCd2Cl9", "space_group": "P-3m1", "property": "orbital make-up of the electronic states", "method": {"name": "r²SCAN+rVV10, with Löwdin's projections of the states", "program": "our DFT code", "known_error": "In our tests on 61 crystals, our DFT code and VASP agreed within 0.05 eV on a centre and 1 point on a share nine times in ten, but another choice of orbitals often changes a share by 10 to 60% of itself, and typically moves a centre by 0.1 eV, or by 0.3 for an early metal's d and 0.7 for a metal's p."}, "notes": ["Our DFT code projects the states on free atoms' orbitals, made orthogonal by Löwdin's method, and our own script averages over energy, so counts and shares are approximate.", "A shell's centre is the mean energy of the middle 80% of its filled states, over all its element's atoms, and its marks are the means around their 10% and 90% points. Its count includes its share of the bonds, so a formally empty shell has one too.", "In our tests against measurement (in arXiv:1505.05245 and arXiv:2007.11150), r²SCAN put the d states of Zn and Cd 1.6 to 3.2 eV too high.", "Energies are from the valence-band top, and states are counted down to −17 eV. A shell may have gaps between its marks, so its centre is a mean and needn't be a level. Weight in a distant band can pull a mark far out, and the centre too.", "The shares of the highest filled and the lowest empty state are means over any states that are degenerate with them. Those within 0.3 eV can differ, since a flatter band nearby can outweigh that state.", "The empty d shell of Sr is projected on for the shares, and not for the counts.", "The d shell of Sr is wide enough to take in part of the neighbours' states, so its weight in the filled states can be too high.", "These states are calculated without spin–orbit coupling, which would split Rb 4p.", "The remaining notes are on the crystal's structure and ground state.", "The gap of a halide in r²SCAN+rVV10 is typically 25 to 35% too narrow, by our tests."], "caution": "Some of these results are doubtful; see the notes after them.", "structure": {"cell": {"a": 7.463, "c": 9.357}, "sites": [["Rb", "1a", 0, 0, 0], ["Rb", "2d", "1/3", "2/3", 0.3035], ["Sr", "1b", 0, 0, 0.5], ["Cd", "2d", "1/3", "2/3", 0.8409], ["Cl", "3e", 0.5, 0, 0], ["Cl", "6i", 0.1706, 0.8294, 0.6827]], "relaxed_in": "r²SCAN+rVV10", "starting_structure": "a calculated one from the Alexandria database"}, "values": {"filled_shells": {"Rb 4p": {"electrons_per_atom": 6.0, "centre_eV": -8.84, "lower_mark_eV": -8.9, "upper_mark_eV": -8.7}, "Cd 4d": {"electrons_per_atom": 10.0, "centre_eV": -6.39, "lower_mark_eV": -6.7, "upper_mark_eV": -5.8}, "Cl 3p": {"electrons_per_atom": 5.8, "centre_eV": -1.07, "lower_mark_eV": -2.7, "upper_mark_eV": -0.3}}, "shares_within_0.3_eV_of_the_valence_band_top_percent": {"Cl 3p": 95, "Cd 4d": 4, "the rest": 1}, "shares_within_0.3_eV_of_the_conduction_band_bottom_percent": {"Cl 3p": 11, "the rest": 88}, "shares_of_the_highest_filled_state_percent": {"Cl 3p": 91, "Cd 4d": 8, "the rest": 1}, "shares_of_the_lowest_empty_state_percent": {"Cl 3p": 8, "the rest": 92}}, "ground_state": {"method": "r²SCAN+rVV10", "program": "our DFT code", "energy_above_hull_meV_per_atom": 50, "magnetic_order": "none"}, "notes_on_the_results": {"notes": ["The highest energy at which Rb 4p holds most of the states is −8.71 eV, and the next band begins 1.95 eV above that.", "The rest of the states lies in shells that aren't named, such as most elements' outer s, or in no orbital, as between the atoms. At the conduction-band bottom it is so large that the named shells are a poor description. Most metals' empty p shells aren't projected on, so their neighbours' counts and shares take in part of that weight."]}, "run_times": {"this_property": ["Our DFT code, r²SCAN+rVV10 single point with density of states, 2 runs (15 atoms, 48 k-points, 486-point k-mesh for the density of states): 27 to 28 s each on 16 vCPUs (Intel Xeon).", "Of these, the runs added for the analysis of the shells (methods run: r²SCAN+rVV10) used 7.5 vCPU-minutes.", "Of these, the runs added for the analysis of the band edges (methods run: r²SCAN+rVV10) used 7.2 vCPU-minutes.", "A calculation may also rest on runs that weren't added for it."]}}